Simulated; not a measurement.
{"series": "Crystals in Fd-3m with 2 Ca and 4 X in the primitive cell: Hall coefficients", "what_changes": "the element X, and at times its site or the structure's type", "about": "These values are gathered from the members' own records, and the series may have further members that aren't given here. A pair of members is compared in the methods that have both. The methods disagree on it if two put it in opposite orders, each by more than any stated margin, and it's otherwise too close to tell if one is within that margin. Signs are counted likewise. A percentage is null where the mean size is within the margin. Agreement between methods doesn't show that they're right.", "quantities": [{"quantity": "the mean weak-field Hall coefficient at 295 K, for equal mean free paths, in 1e-10 m³/C", "methods_and_checks": ["Plane-wave PAW DFT, on perfect crystals at zero pressure, some of which may really be disordered, or stable only at another pressure or temperature. The main method is r²SCAN. Every method takes the main one's 0 K lattice. The transport is semiclassical, and the scattering isn't calculated: all states are assumed to have equal paths. The mean is a third of the Hall tensor's trace, and is negative for electrons. Our Hall coefficients missed their lab check, which was fixed beforehand for equal paths. In 15 nonmagnetic compounds at room temperature, two of them silicides and none an aluminide, the main method's differed from the measured ones by a median 59%, with one sign wrong, and 5 of 14 elements' signs were wrong too. For equal times the compounds' differed by 57%, with no sign wrong. With the phonons' own scattering they differed by 39%, with no sign wrong, in the 14 that gave a value. Most of the measurements are of films or were read off figures, and three doubtful ones were left out. Other studies of three of our worst misses, which we looked for only afterwards, differ from those used by up to tenfold and lie nearer to ours, so these figures may overstate our errors up to twofold."], "members": [{"member": "Li2Ca (Fd-3m)", "note": "In HSE06 the program warned of a possible lower state, with a gap or unpaired spins, though true metals can get that warning too. None was searched for.", "r²SCAN": -1.39, "PBEsol": -1.42, "LAK": -1.37, "HSE06": -1.39}, {"member": "Al2Ca (Fd-3m)", "note": "In HSE06 the program warned of a possible lower state, with a gap or unpaired spins, though true metals can get that warning too. None was searched for.", "r²SCAN": 3.18, "PBEsol": 3.14, "LAK": 3.15, "HSE06": 3.03}, {"member": "CaRh2 (Fd-3m)"}, {"member": "CaPd2 (Fd-3m)", "note": "In r²SCAN its bands' parts of the mean Hall coefficient for equal paths nearly cancel, so unequal scattering could change even its sign.", "r²SCAN": -1.03, "PBEsol": -0.354, "LAK": -3.01, "HSE06": -10.1, "r²SCAN with spin–orbit coupling": -1.24}, {"member": "CaPt2 (Fd-3m)", "note": "In HSE06 the program warned of a possible lower state, with a gap or unpaired spins, though true metals can get that warning too. None was searched for. The mean Hall coefficient's sign depends on the scattering: r²SCAN's for equal paths is the opposite of that for equal times, and so may be wrong. In r²SCAN its bands' parts of the mean Hall coefficient for equal paths nearly cancel, so unequal scattering could change even its sign.", "r²SCAN": -0.601, "PBEsol": -0.551, "LAK": -0.534, "HSE06": -0.173, "r²SCAN with spin–orbit coupling": -1.4}]}, {"quantity": "the mean weak-field Hall coefficient at 295 K, for equal relaxation times, in 1e-10 m³/C", "methods_and_checks": ["Plane-wave PAW DFT, on perfect crystals at zero pressure, some of which may really be disordered, or stable only at another pressure or temperature. The main method is r²SCAN. Every method takes the main one's 0 K lattice. The transport is semiclassical, and the scattering isn't calculated: all states are assumed to have equal times. The mean is a third of the Hall tensor's trace, and is negative for electrons. Our Hall coefficients missed their lab check, which was fixed beforehand for equal paths. In 15 nonmagnetic compounds at room temperature, two of them silicides and none an aluminide, the main method's differed from the measured ones by a median 59%, with one sign wrong, and 5 of 14 elements' signs were wrong too. For equal times the compounds' differed by 57%, with no sign wrong. With the phonons' own scattering they differed by 39%, with no sign wrong, in the 14 that gave a value. Most of the measurements are of films or were read off figures, and three doubtful ones were left out. Other studies of three of our worst misses, which we looked for only afterwards, differ from those used by up to tenfold and lie nearer to ours, so these figures may overstate our errors up to twofold."], "members": [{"member": "Li2Ca (Fd-3m)", "note": "In HSE06 the program warned of a possible lower state, with a gap or unpaired spins, though true metals can get that warning too. None was searched for.", "r²SCAN": -1.88, "PBEsol": -1.64, "LAK": -1.8, "HSE06": -1.69}, {"member": "Al2Ca (Fd-3m)", "note": "In HSE06 the program warned of a possible lower state, with a gap or unpaired spins, though true metals can get that warning too. None was searched for.", "r²SCAN": 1.95, "PBEsol": 1.8, "LAK": 1.93, "HSE06": 1.77}, {"member": "CaRh2 (Fd-3m)"}, {"member": "CaPd2 (Fd-3m)", "note": "In r²SCAN its bands' parts of the mean Hall coefficient for equal paths nearly cancel, so unequal scattering could change even its sign.", "r²SCAN": -0.385, "PBEsol": 0.351, "LAK": -1.09, "HSE06": -1.79, "r²SCAN with spin–orbit coupling": -0.42}, {"member": "CaPt2 (Fd-3m)", "note": "In HSE06 the program warned of a possible lower state, with a gap or unpaired spins, though true metals can get that warning too. None was searched for. The mean Hall coefficient's sign depends on the scattering: r²SCAN's for equal paths is the opposite of that for equal times, and so may be wrong. In r²SCAN its bands' parts of the mean Hall coefficient for equal paths nearly cancel, so unequal scattering could change even its sign.", "r²SCAN": 1.65, "PBEsol": 1.74, "LAK": 1.76, "HSE06": 1.51, "r²SCAN with spin–orbit coupling": 2.45}]}, {"quantity": "the transverse magnetoresistance at 295 K, in 10 T and for a path of 10 nm, in %", "methods_and_checks": ["Plane-wave PAW DFT, on perfect crystals at zero pressure, some of which may really be disordered, or stable only at another pressure or temperature. The main method is r²SCAN. Every method takes the main one's 0 K lattice. The transport is semiclassical, and the scattering isn't calculated: all states are assumed to have equal paths. It's a mean over three axes at right angles, and has no lab check."], "members": [{"member": "Li2Ca (Fd-3m)", "note": "In HSE06 the program warned of a possible lower state, with a gap or unpaired spins, though true metals can get that warning too. None was searched for.", "r²SCAN": 3.9, "PBEsol": 4.0, "LAK": 4.0, "HSE06": 4.2}, {"member": "Al2Ca (Fd-3m)", "note": "In HSE06 the program warned of a possible lower state, with a gap or unpaired spins, though true metals can get that warning too. None was searched for.", "r²SCAN": 1.6, "PBEsol": 1.6, "LAK": 1.6, "HSE06": 1.6}, {"member": "CaRh2 (Fd-3m)"}, {"member": "CaPd2 (Fd-3m)", "r²SCAN": 2.4, "PBEsol": 2.3, "LAK": 2.2, "HSE06": 1.3, "r²SCAN with spin–orbit coupling": 2.3}, {"member": "CaPt2 (Fd-3m)", "note": "In HSE06 the program warned of a possible lower state, with a gap or unpaired spins, though true metals can get that warning too. None was searched for.", "r²SCAN": 1.9, "PBEsol": 2.0, "LAK": 1.9, "HSE06": 1.7, "r²SCAN with spin–orbit coupling": 1.2}]}]}